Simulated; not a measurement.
{"formula": "SnGeS3", "space_group": "P2_1/c", "property": "point defect", "of": {"defect": "interstitial Ge"}, "method": {"name": "r²SCAN+rVV10 supercell at one k-point, searched from several starting structures in PBEsol, corrected for its size, and set against HSE06's band edges", "program": "VASP 6.6.1, with our DFT code for the band edges and the permittivity, and pydefect 0.10.1 for the correction"}, "notes": ["Charges from +4 to 0 were calculated, in a supercell of 60 atoms whose images lie 10.1 Å apart. There, at one mean-value k-point, away from Γ, VASP relaxed 18 defect structures with PBEsol, and then, with r²SCAN+rVV10, the best at each charge that the defect held. A relaxation stops, often at its first step in the second functional, once it is predicted to gain under 4 meV more in the first or 8 meV in the second, and that gain is counted. One that runs out of steps may have up to 50 meV left. The size correction (after Kumagai and Oba) uses a static permittivity of 9 to 57 by axis.", "Each charge's spin was chosen at a k-point that splits degenerate levels, and in PBEsol unless another came close there, so a higher one may be the true one. Only its likeliest places were calculated, so a lower one may have been missed. Only the nearest neighbours are listed, so longer bonds may be left out.", "The remaining notes are on the crystal's structure and ground state.", "The gap in r²SCAN+rVV10 is typically 20 to 30% too narrow, by our tests."], "caution": "Some of these results are doubtful; see the notes after them.", "structure": {"cell": {"a": 7.312, "b": 10.14, "c": 6.849, "beta": 105.2}, "sites": [["Sn", "4e", 0.1234, 0.0802, 0.2743], ["Ge", "4e", 0.3177, 0.7093, 0.4966], ["S", "4e", 0.0529, 0.6769, 0.9196], ["S", "4e", 0.2225, 0.5054, 0.415], ["S", "4e", 0.4907, 0.2159, 0.6873]], "relaxed_in": "r²SCAN+rVV10", "starting_structure": "a measured one from the Crystallography Open Database"}, "values": {"host_band_gap_eV": 2.17, "stable_charges": [2, 0], "further_charges_may_be_stable": true, "transition_levels": [{"charges": "+2/0", "above_valence_band_eV": 1.21, "below_conduction_band_eV": 0.95}], "formation_energy_with_fermi_level_at_valence_band_top_eV": {"+2": -0.72, "+1": 0.75, "0": 1.7}, "formation_energy_with_fermi_level_in_mid_gap_eV": 1.44, "growth_for_these_energies": {"favours_the_defect": "most", "chemical_potentials_from_elements_at_0_K_eV": {"Ge": 0.0}, "in_equilibrium_with": ["elemental Ge"]}, "opposite_growth": {"chemical_potentials_from_elements_at_0_K_eV": {"Ge": -0.21}, "in_equilibrium_with": ["solid GeS₂ from the Materials Project", "solid SnS₂ from the Materials Project"], "adds_to_formation_energy_eV": 0.21}, "capture_of_a_carrier": {"charge_before": 1, "captures": "electron", "zero_phonon_line_eV": 1.21, "relaxation_energy_eV": 0.71, "mean_phonon_energy_meV": null, "huang_rhys_factor": null, "classical_barrier_to_nonradiative_capture_eV": null, "emission_peak_if_radiative_eV": 0.5, "emission_width_at_300_K_eV": 0.46}}, "ground_state": {"method": "r²SCAN+rVV10", "program": "our DFT code", "energy_above_hull_meV_per_atom": 0, "magnetic_order": "none"}, "notes_on_the_results": {"notes": ["Aligned by the mean electrostatic potential, HSE06's valence-band top lies 0.22 eV below r²SCAN+rVV10's, and its conduction-band bottom 0.28 eV above r²SCAN+rVV10's, whose gap is 1.67 eV with the supercell's settings. These values leave out spin–orbit coupling, which hardly changes the ground state's gap. Unless it is said below, a deep level stays put while those edges move, so its depth changes by that edge's shift.", "The level (+2/0) takes more than one electron at once (negative U), and there the charge +1 lies 0.26 eV higher.", "At a charge of +2, it has 3 S at 2.33 to 2.35 Å and 1 Sn at 2.79 Å, and one Sn atom has moved 1.9 Å away from it. At a charge of 0, it has 2 S at 2.49 Å and 1 Ge at 2.53 Å.", "At a charge of +1 the defect can capture an electron from the conduction-band bottom, which frees 1.21 eV. The atoms then rearrange, by 56.7 amu^½ Å in mass-weighted distance, and give 0.71 eV to phonons, so the emission peaks at 0.50 eV. Of that relaxation, 0.14 eV is the correction for the cell's size, mostly for the ions' polarisation beyond it. The motion and its forces are only those within the cell. An atom moves by 1.5 Å or more, so that distance is too long if a like site lies nearer. By the forces that set off that motion, the phonons' mean energy is 22 meV, and so the Huang–Rhys factor is 32. That makes the band 0.29 eV wide at half its height in the cold, and 0.46 eV at 300 K. The two states' parabolas cross 0.09 eV up, which is the classical barrier to capture without light. Any error in HSE06's gap passes into these energies. This capture is at the level (+1/0), 0.95 eV above the valence-band top and 1.21 eV below the conduction-band bottom. That isn't among the levels above, since the state at a charge of +1 misses being stable by 0.26 eV where it comes nearest. In that state, with one unpaired electron and 65% of the atoms' spin on one Ge and two S, it has 3 S at 2.30 to 2.36 Å and 1 Sn at 2.75 Å, and one Sn atom has moved 1.8 Å away from it. One pair of parabolas doesn't describe so long a move, so the phonons' energy, the Huang–Rhys factor and the barrier can't be trusted. The electron is taken from its band's edge, though by this method it first traps itself in this crystal, by perhaps 0.27 eV, which would lower the zero-phonon line by as much. In our tests in GaN, this method's emission peaks were 0.15 to 0.9 eV too low.", "No run was made at a negative charge, since the search stops where PBEsol shows no level of the defect's own for more electrons, so such a state isn't ruled out.", "With the Fermi level less than 0.36 eV above the valence-band top its energy is below zero, so it would form until it had pushed the Fermi level back.", "The remaining notes are on the crystal's structure and ground state.", "Learned potentials relaxed some other structures of this formula and put them higher, and DFT didn't calculate them, so one may still be lower."], "on_the_method": {"known_error": "This sort of defect wasn't checked systematically, but donors' levels deeper than 0.1 eV were 0.4 eV from measured ones on average, and anion vacancies' 0.6 eV; formation energies were 0.5 eV off for Schottky and Frenkel pairs, nearly all in halides, and a like calculation of neutral oxygen vacancies was 0.8 eV off."}}, "run_times": {"this_property": ["Our DFT code, r²SCAN single point (20 atoms, 20 k-points): 8 s on 4 vCPUs (AMD EPYC).", "Our DFT code, r²SCAN single point (20 atoms, 90 k-points): 15 s on 16 vCPUs (AMD EPYC).", "Our DFT code, r²SCAN single point with band energies, 2 runs (20 atoms, 20 k-points): 9 s (bands at 30 k-points) and 16 s (bands at 78 k-points) on 16 vCPUs (AMD EPYC).", "Our DFT code, r²SCAN single point with band energies (20 atoms, 20 k-points, bands at 10 k-points): 10 s on 4 vCPUs (AMD EPYC).", "Our DFT code, HSE06 single point with band energies (20 atoms, 24 k-points, bands at 2 k-points): 2.1 min on 32 vCPUs (AMD EPYC).", "Our DFT code, r²SCAN single point with band energies (20 atoms, 40 k-points, bands at 4 k-points): 20 s on 4 vCPUs (AMD EPYC).", "Our DFT code, r²SCAN DFPT Γ-point phonons, permittivity and Born charges with their ground state (20 atoms, 32 k-points, further k-points of its own for the field's response): 88 s on 16 vCPUs (AMD EPYC).", "Our DFT code, r²SCAN DFPT Γ-point phonons with their ground state (20 atoms, 120 k-points): 2.5 min on 16 vCPUs (AMD EPYC).", "pydefect, finite-size charge corrections, 19 runs: 2 to 8 s each on 4 vCPUs (AMD EPYC), summing to 62 s.", "Its runs, timed or not, include those on the perfect crystal, and any on an element, but not those behind its hull of competing phases."]}}